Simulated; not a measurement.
{"formula": "Rb4NaZn3F12", "space_group": "Im-3m", "property": "magnetic ground state among collinear orders", "method": {"name": "r²SCAN", "program": "dft", "known_error": "On oxides and halides that come out as metals without a U in our tests, it told rightly whether a magnet has a net moment or is an antiferromagnet in 25 of 44, and gave moments to 32 of 38 that have no magnetic order. Its competing phases and elements may have used any of our builds. Put on one zero, their energies agreed within 0.13 meV per atom in nine of ten, but about one magnetic run in fifty ended in another state."}, "notes": ["The moments are spins alone, and a site's is that within a sphere whose radius is about 0.4 of its atom's shortest bond.", "A label such as F1 counts that element's sites, in the structure's order.", "Without a U, r²SCAN can turn an insulating oxide or halide with moments into a metal.", "r²SCAN can give a metal moments that are too large, or that the real one lacks, and can choose the wrong order."], "caution": "Some of these results are doubtful; see the notes after them.", "structure": {"cell": {"a": 8.307}, "sites": [["Rb", "8c", 0.25, 0.25, 0.25], ["Na", "2a", 0, 0, 0], ["Zn", "6b", 0, 0.5, 0.5], ["F", "12d", 0.25, 0, 0.5], ["F", "12e", 0.2715, 0, 0]], "relaxed_in": "r²SCAN", "starting_structure": "a calculated one from the Alexandria database"}, "values": {"magnetic_order": "ferromagnetic", "kind_of_order_is_decided_in_this_method": false, "net_moment_μB_per_formula_unit": 1.0, "magnetisation_T": 0.041, "site_moments_μB": {"Zn": 0.12, "F1": 0.05, "F2": 0.06}, "spin_polarisation_at_fermi_level_percent": -100, "whole_band_gap_of_the_insulating_spin_eV": 6.17, "list_of_orders": [{"order": "parallel spins", "energy_meV_per_magnetic_atom": 0}, {"order": "no moments", "energy_meV_per_magnetic_atom": 19.6}]}, "ground_state": {"method": "r²SCAN", "program": "dft", "energy_above_hull_meV_per_atom": 0}, "notes_on_the_results": {"notes": ["A rougher run with slight opposed spins ended close enough in energy to parallel spins that those may not be the lowest, so the kind of order isn't decided.", "By their coarse meshes of k-points, the list's energies can be several meV off.", "The polarisation is averaged over about 0.1 eV, and is negative since it favours the minority spin.", "The pairs that F bridges at over 140° are Zn–F–Zn at 4.15 Å (180°).", "This is the lowest state found from five collinear starts. The list's distances and energies, per Zn, are from rougher runs with fewer k-points, on the structure relaxed from parallel spins. With the full k-points, and relaxed only where that promised a gain, the best other state lies 23 meV per Zn higher. One rougher run, whose opposed spins are slight within the atomic spheres, ended 10.3 meV per Zn above parallel spins, and isn't counted among the other states. So parallel spins may lead by less or not at all.", "The ground state's Fermi level lies about 0.2 eV below a gap of about 5.8 eV, with 1 hole between them for every 20 atoms. A functional without exact exchange, or a high symmetry, can spread out a carrier that the real crystal traps. It is a half-metal, with its gap in the majority spin."]}}